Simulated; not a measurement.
{"formula": "Sn2Se3", "space_group": "Pnma", "property": "surface energy and band edges", "of": {"face": "(0 0 1)", "termination": "Se, with Sn at 0.73 Å beneath it as cut"}, "method": {"name": "r²SCAN+rVV10 on a slab, with HSE06 for the band edges that are marked so", "program": "dft", "known_error": "In our tests on ten faces, ionisation energies were on average 0.4 eV off in HSE06 and 0.8 in r²SCAN, and up to 1.1 and 1.7 too low (MgO), and seven faces' affinities 0.3 and 0.4 eV off on average, and up to 0.9 and 1.2; the surface energy is untested."}, "notes": ["Layers, chains or molecules can stay where the learned potential left them, with forces under the limit, so the outer atoms' moves are unsure.", "The cut breaks only long contacts, 5.4 Sn–Se (3.29 Å) per nm², for the two new faces together.", "The slab is bare and stoichiometric. A learned potential (PET-OMat) chose its cut and starting positions, from which r²SCAN+rVV10 relaxed it, with its middle held. A reconstruction may have been missed.", "The values leave out spin–orbit coupling."], "caution": "The crystal's structure or ground state is in some doubt; see the notes after the results.", "values": {"surface_energy_J_per_m2": 0.21, "ionisation_energy_eV": 5.21, "electron_affinity_eV": 4.86, "ionisation_energy_hse06_eV": 5.33, "electron_affinity_hse06_eV": 4.68, "gap_at_face_eV": 0.35, "tensile_surface_stress_averaged_over_directions_N_per_m": 0.2, "outer_atoms_move_out_from_slab_middle_A": {"Se": 0.01}}, "structure": {"cell": {"a": 9.372, "b": 3.929, "c": 14.643}, "sites": [["Sn", "4c", 0.0229, 0.25, 0.1655], ["Sn", "4c", 0.1624, 0.25, 0.5522], ["Se", "4c", 0.0212, 0.25, 0.3904], ["Se", "4c", 0.1608, 0.25, 0.9925], ["Se", "4c", 0.2848, 0.25, 0.7154]], "relaxed_in": "r²SCAN+rVV10", "starting_structure": "a guess, made by putting other elements into another crystal's structure, and relaxing or resizing it with learned potentials", "slab": {"atoms": 40, "thickness_A": 29.3, "surface_cell": {"a": 3.93, "b": 9.37, "gamma": 90.0}}}, "ground_state": {"method": "r²SCAN+rVV10", "program": "dft", "energy_above_hull_meV_per_atom": 6, "magnetic_order": "none"}, "notes_on_the_results": {"notes": ["The remaining notes are on the crystal's structure and ground state.", "In r²SCAN+rVV10, a gap as narrow as this crystal's is often half the real one, or less."]}, "run_times": {"this_property": ["The learned potential PET-OMat, first guess at the structure, which DFT may not use (20 atoms): 11 s on 4 vCPUs (Intel Xeon).", "The learned potential PET-OMat, screening and relaxations of candidate slabs, 3 runs (at most 128 atoms): from 59 s (1 face) to 8.2 min (13 faces) on 16 vCPUs, summing to 10 min.", "r²SCAN+rVV10 relaxation in a fixed cell, 6 runs (cell with vacuum): from 25 s (20 atoms, 18 k-points, 5 steps) to 3.0 min (40 atoms, 12 k-points, 5 steps) on 16 vCPUs, summing to 9.2 min.", "r²SCAN+rVV10 single point, 2 runs (20 atoms, cell with vacuum): 19 s (10 k-points) and 51 s (24 k-points) on 4 vCPUs (AMD EPYC).", "r²SCAN+rVV10 single point, 10 runs: from 11 s (40 atoms, 5 k-points, cell with vacuum) to 91 s (60 atoms, 16 k-points, cell with vacuum) on 16 vCPUs (AMD EPYC), summing to 6.2 min.", "r²SCAN+rVV10 single point with band energies, 3 runs (bands at 21 k-points, cell with vacuum): from 71 s (40 atoms, 24 k-points) to 3.2 min (60 atoms, 16 k-points) on 16 vCPUs (AMD EPYC), summing to 7.2 min.", "r²SCAN+rVV10 single point with band energies (20 atoms, 32 k-points, bands at 1 k-point): 28 s on 4 vCPUs (AMD EPYC).", "HSE06 single point with band energies (20 atoms, 32 k-points, bands at 6 k-points): 80 s on 32 vCPUs (AMD EPYC).", "HSE06 single point, 3 runs (cell with vacuum): from 73 s (20 atoms, 10 k-points) to 4.3 min (40 atoms, 10 k-points) on 16 vCPUs (AMD EPYC), summing to 7.9 min.", "Together these used 12 vCPU-hours.", "These runs were for 3 cuts of its faces together."]}}